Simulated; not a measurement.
{"formula": "Pr3Si2O8Cl", "space_group": "C2/c", "property": "lattice thermal conductivity", "of": {"temperature_K": 600}, "method": {"name": "the phonons' Boltzmann equation with three-phonon, four-phonon and isotope scattering, and wave-like tunnelling between branches, on forces from r²SCAN", "program": "Our DFT code, phono3py 4.13 and FourPhonon 1.3, with our own scripts for the force constants", "known_error": "In our test of r²SCAN near 300 K on 7 crystals with such strongly damped phonons, it was typically a factor of 1.4 from the measured value, and mostly too low."}, "notes": ["The crystal is taken as perfectly ordered, and any mixing of its elements on one kind of site, as in a solid solution, would usually lower the conductivity, and greatly if their masses differ widely.", "The conductivity is a mean over directions, for the perfect lattice as it is at 0 K, whether or not that survives to this temperature.", "The force constants were fitted to the forces in 70 randomly displaced supercells, with Born charges found by perturbation theory in our DFT code with r²SCAN.", "The strongest bonds set the cubic forces' share, which says little of a loosely held atom.", "The carriers' medians are weighted by the heat that each mode carries, and that of the free path needn't be the product of the other two. These medians follow whichever modes still carry the heat, so more scattering can raise them.", "Branches are counted from the lowest at each wavevector.", "The phonons' mesh has 210 wavevectors, and a listed mode's share of the heat is that of all its equivalent wavevectors together. The modes nearest Γ also stand for the longer waves that the mesh misses, so their shares, and those of the lowest frequencies, depend on the mesh. The four-phonon rates are sampled at random, so the lifetime and share of a mode that is scattered mostly that way can be far off.", "Tunnelling between branches is in the conductivity, and is left out of the shares of the heat and of the medians.", "The 4f levels of Pr, which scatter phonons and hold heat in a real crystal, are left out.", "Wavevectors q are in the reciprocal axes of the conventional cell.", "Our tests of these vibrations against measurement had no crystal with a partly filled 4f shell in the core.", "The remaining notes are on the crystal's structure and ground state.", "Pr is calculated as trivalent, with its 4f electrons held in the core, so their moment and levels are left out. Its PAW file is pslibrary's, regenerated with an added f projector that was set by agreement with VASP.", "Pr's filled 4f level can really lie above the anions' bands, and narrow the gap greatly.", "The gap in r²SCAN is usually too narrow, unless a real 4f level lies inside it."], "caution": "Some of these results are doubtful; see the notes after them.", "values": {"conductivity_W_per_m_K": 1.2, "conductivity_by_axis_W_per_m_K": {"a": 1.1, "b": 1.1, "c": 1.4}, "principal_conductivities_W_per_m_K": [1.0, 1.1, 1.4], "isotopically_pure_conductivity_W_per_m_K": 1.2, "conductivity_in_100_nm_grains_W_per_m_K": 1.1, "conductivity_by_axis_within_one_100_nm_grain_W_per_m_K": {"a": 1.0, "b": 0.99, "c": 1.3}, "frequency_below_which_heat_is_carried_in_100_nm_grains_cm-1": {"50%": 70, "90%": 554}, "percent_of_heat_by_the_lowest_three_branches_in_100_nm_grains": 40, "lattice_thermal_diffusivity_mm2_per_s": 0.46, "isochoric_heat_capacity_MJ_per_m3_K": 2.59, "heat_carriers": {"median_free_path_nm": 4.0, "median_speed_km_per_s": 2.6, "median_lifetime_ps": 1.7, "percent_of_heat_capacity_that_carries_half_the_heat": 0.68}, "frequency_below_which_heat_is_carried_cm-1": {"50%": 64, "90%": 536}, "percent_of_heat_by_frequency_cm-1": {"0 to 100": 66, "100 to 200": 12, "200 to 300": 5, "300 to 400": 2, "400 to 500": 4, "500 to 600": 4, "600 to 700": 0, "700 to 800": 0, "800 to 900": 1, "900 to 1000": 5, "over 1000": 1}, "percent_of_heat_by_branch": {"1": 16, "2": 20, "3": 10, "4": 4, "5": 10, "6": 2, "7 to 84": 38}, "modes_that_carry_the_most_heat": [{"branch": 2, "at": "q = (0, 1/7, 0)", "equivalent_wavevectors": 2, "frequency_cm-1": 24, "speed_km_per_s": 3.2, "lifetime_ps": 16, "percent_of_heat": 4.3}, {"branch": 3, "at": "q = (1/3, 0, 0)", "equivalent_wavevectors": 2, "frequency_cm-1": 42, "speed_km_per_s": 5.3, "lifetime_ps": 5.1, "percent_of_heat": 4.0}, {"branch": 2, "at": "q = (0, 0, 1/5)", "equivalent_wavevectors": 2, "frequency_cm-1": 24, "speed_km_per_s": 3.1, "lifetime_ps": 15, "percent_of_heat": 4.0}, {"branch": 2, "at": "q = (0, 1/7, 1/5)", "equivalent_wavevectors": 4, "frequency_cm-1": 34, "speed_km_per_s": 3.1, "lifetime_ps": 6.6, "percent_of_heat": 2.9}, {"branch": 1, "at": "q = (0, 1/7, 0)", "equivalent_wavevectors": 2, "frequency_cm-1": 23, "speed_km_per_s": 3.0, "lifetime_ps": 12, "percent_of_heat": 2.8}, {"branch": 2, "at": "q = (1/3, 0, 0)", "equivalent_wavevectors": 2, "frequency_cm-1": 25, "speed_km_per_s": 3.2, "lifetime_ps": 9.3, "percent_of_heat": 2.7}, {"branch": 1, "at": "q = (1/3, 0, 0)", "equivalent_wavevectors": 2, "frequency_cm-1": 24, "speed_km_per_s": 3.0, "lifetime_ps": 10, "percent_of_heat": 2.6}, {"branch": 2, "at": "q = (1/3, 1/7, 0)", "equivalent_wavevectors": 4, "frequency_cm-1": 35, "speed_km_per_s": 3.1, "lifetime_ps": 5.5, "percent_of_heat": 2.6}], "heat_capacity_weighted_anharmonic_linewidth_percent_of_frequency": 6.5, "cubic_forces_at_classical_thermal_displacements_percent_of_harmonic": 20, "four_phonon_percent_of_heat_carrying_phonons_scattering": 21, "tunnelling_percent_of_conductivity": 45}, "structure": {"cell": {"a": 14.268, "b": 6.477, "c": 8.834, "beta": 98.27}, "sites": [["Pr", "4e", 0, 0.071, 0.25], ["Pr", "8f", 0.1862, 0.3943, 0.672], ["Si", "8f", 0.1584, 0.0538, 0.0264], ["O", "8f", 0.0778, 0.1242, 0.5342], ["O", "8f", 0.1459, 0.2358, 0.1469], ["O", "8f", 0.1541, 0.1136, 0.8476], ["O", "8f", 0.239, 0.4416, 0.4192], ["Cl", "4e", 0, 0.5228, 0.25]], "relaxed_in": "r²SCAN", "starting_structure": "a calculated one from the Materials Project"}, "ground_state": {"method": "r²SCAN", "program": "our DFT code", "energy_above_hull_meV_per_atom": 0, "magnetic_order_without_4f_moments": "none"}, "notes_on_the_results": {"notes": ["The direction of the lowest principal value lies 16° from the normal to b and c.", "The conductivity would be 21% higher without four-phonon scattering, and unchanged in the relaxation-time approximation.", "Our own correction for the longest sound waves, which phono3py's mesh samples poorly, gives 9% of the conductivity.", "The grains' walls are taken to scatter every phonon. The conductivity in grains includes 0.53 W/(m K) of tunnelling, which was calculated again with the walls' scattering added to the modes' widths. The values by axis within one grain include tunnelling.", "Tunnelling isn't calculated again for the mean values without four-phonon scattering and with one isotope of each element, but is held at 0.53 W/(m K).", "By the fitted force constants, the lowest optical mode at Γ is 54 cm⁻¹, moving the atoms mostly along c, with 91% of its kinetic energy on Cl; and the lowest mode of the waves that double the cell, at q = (1, 0, 1/2), is 47 cm⁻¹, with 80% of its kinetic energy on Cl and 11% on Pr. A mode can be low because its atoms are heavy, so these shares needn't show which atom is held most loosely.", "At 600 K its phonons are strongly damped. Heat then also shifts their frequencies, which is left out, and can change the value by a third or more.", "A separate calculation of its harmonic spectrum, by frozen waves, found no imaginary mode at its own wavevectors."]}, "run_times": {"this_property": ["Drawing of randomly displaced supercells: 4 s on 4 vCPUs (AMD EPYC).", "Our DFT code, r²SCAN single point, 70 runs: from 8 s (112 atoms, 2 k-points) to 41 s (140 atoms, 6 k-points) on 16 vCPUs (AMD EPYC), summing to 23 min.", "Our DFT code, r²SCAN single point, 4 runs (84 atoms, 2 k-points): 25 to 26 s each on 4 vCPUs (AMD EPYC), summing to 1.7 min.", "Our DFT code, r²SCAN DFPT permittivity and Born charges with their ground state (28 atoms, 30 k-points): 2.6 min on 16 vCPUs (AMD EPYC).", "phono3py and FourPhonon, phonon Boltzmann transport with three-phonon scattering and randomly sampled four-phonon processes, after a fit of force constants to given forces (28 atoms, 210 three-phonon q-points): 7.2 min on 16 vCPUs (Intel Xeon).", "Together these used 9.0 vCPU-hours."]}}